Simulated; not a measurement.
{"formula": "Bi2S3", "space_group": "Pnma", "property": "point defect", "of": {"defect": "V on Bi's site", "site": ["Bi", "4c", 0.0133, 0.25, 0.1743]}, "method": {"name": "HSE06 supercell at one k-point, with the atoms held where r²SCAN+rVV10 left them after a search in PBEsol, and corrected for its size", "program": "VASP 6.6.1, with our DFT code for the band gap and the permittivities, and pydefect 0.10.1 for the correction", "known_error": "Twelve levels of V to Ni in five semiconductors, none an oxide or halide, lay 0.2 eV too near the valence band on average and up to 0.75."}, "notes": ["Charges from +3 to −2 were calculated, in a supercell of 60 atoms whose images lie 11.1 Å apart. There, at one mean-value k-point, away from Γ, VASP relaxed 29 defect structures with PBEsol, and then, with r²SCAN+rVV10, the best at each charge that the defect held. A relaxation stops, often at its first step in the second functional, once it is predicted to gain under 4 meV more in the first or 8 meV in the second, and that gain is counted. One that runs out of steps may have up to 50 meV left. The size correction (after Kumagai and Oba) uses a static permittivity of 19 to 95 by axis. Of two sites it is on the one that is lowest at a charge of +2, by 0.05 eV in PBEsol. Its other charges were started only there, and on another site its levels may differ.", "The remaining notes are on the crystal's structure and ground state.", "Without spin–orbit coupling, the gap in r²SCAN+rVV10 of a compound of Pb, Bi or Po can be far wider than the real one, as it is in PbTe and Bi₂Te₃.", "With spin–orbit coupling a gap in r²SCAN+rVV10 is usually too narrow, so it needn't be nearer the real one than the gap without."], "caution": "Some of these results are doubtful; see the notes after them.", "structure": {"cell": {"a": 11.361, "b": 3.987, "c": 11.076}, "sites": [["Bi", "4c", 0.0133, 0.25, 0.1743], ["Bi", "4c", 0.3393, 0.25, 0.9672], ["S", "4c", 0.0491, 0.25, 0.6286], ["S", "4c", 0.2141, 0.25, 0.3067], ["S", "4c", 0.3784, 0.25, 0.5572]], "relaxed_in": "r²SCAN+rVV10", "starting_structure": "a measured one from the Crystallography Open Database"}, "values": {"host_band_gap_eV": 1.99, "stable_charges": [3, 2, 1, 0, -1], "transition_levels": [{"charges": "+3/+2", "above_valence_band_eV": 0.29, "below_conduction_band_eV": 1.69}, {"charges": "+2/+1", "above_valence_band_eV": 0.48, "below_conduction_band_eV": 1.51}, {"charges": "+1/0", "above_valence_band_eV": 0.77, "below_conduction_band_eV": 1.22}, {"charges": "0/-1", "above_valence_band_eV": 1.23, "below_conduction_band_eV": 0.76}]}, "ground_state": {"method": "r²SCAN+rVV10", "program": "our DFT code", "energy_above_hull_meV_per_atom": 0, "magnetic_order": "none"}, "notes_on_the_results": {"notes": ["VASP then ran HSE06 on six of the defect's structures and on the perfect cell, with the atoms held. Those are the states that were stable in r²SCAN or might become so, and the hybrid hasn't tested any other charge. The valence-band top is the perfect cell's highest level, moved by r²SCAN's step from its k-point to the true top, and the gap of 2.0 eV is HSE06's by our DFT code. These values leave out spin–orbit coupling, which narrows the ground state's gap by 0.47 eV.", "As the Fermi level rises through the gap, the defect's charge goes from +3 to +2, then +1, then 0, then −1. (+3/+2) lies 0.29 eV above the valence-band top and 1.69 eV below the conduction-band bottom. (+2/+1) lies 0.48 eV above the valence-band top and 1.51 eV below the conduction-band bottom. (+1/0) lies 0.77 eV above the valence-band top and 1.22 eV below the conduction-band bottom. (0/−1) lies 1.23 eV above the valence-band top and 0.76 eV below the conduction-band bottom.", "Counting from the valence-band top, the study from r²SCAN+rVV10's energies, in the same gap, has (+2/+1) at 0.87 eV; (+1/0) at 1.01 eV; (0/−1) at 1.37 eV.", "At a charge of +2, it has 5 S at 2.13 to 2.51 Å, where Bi had 6 S at 2.68 to 3.04 Å, and lies 0.8 Å off the site. At a charge of +1, with one unpaired electron and 80% of the atoms' spin on one V, it has 5 S at 2.15 to 2.49 Å, where Bi had 6 S at 2.68 to 3.04 Å, and lies 0.8 Å off the site. At a charge of +3, with one unpaired electron and 57% of the atoms' spin on one S, it has 5 S at 2.13 to 2.45 Å, where Bi had 6 S at 2.68 to 3.04 Å, and lies 0.8 Å off the site. At a charge of 0, with two unpaired electrons and 89% of the atoms' spin on one V, it has 6 S at 2.43 to 2.77 Å, where Bi had 6 S at 2.68 to 3.04 Å. At a charge of −1, with three unpaired electrons and 91% of the atoms' spin on one V, it has 6 S at 2.48 to 2.83 Å, where Bi had 6 S at 2.68 to 3.04 Å, and lies 0.3 Å off the site.", "Where V has a partly filled d or f shell, its levels are less sure, since its structures and spins are r²SCAN's, and a hybrid too can misplace such a shell. That near the valence-band top, and at so high a charge, (+3/+2) may not lie in the gap at all, given the error of the correction for the cell's size.", "Places off the site weren't searched at a charge of +2, and so small an ion may lie lower at one. Only the nearest neighbours are listed, so longer bonds may be left out.", "The charge +2 is stable by only 0.10 eV, which is within this method's error, so it may not be stable at all.", "The remaining notes are on the crystal's structure and ground state.", "Only estimates put some other structures of this formula higher, so one may still be lower. They rest partly on a stored DFT result in ABINIT's r²SCAN, shifted by a fit to the scale of our DFT code's r²SCAN+rVV10, and partly on a structure that a learned potential relaxed, and DFT didn't."]}, "run_times": {"this_property": ["Our DFT code, r²SCAN single point, 2 runs (20 atoms): 8 s (20 k-points) and 15 s (90 k-points) on 4 vCPUs (AMD EPYC).", "Our DFT code, r²SCAN single point with band energies, 3 runs (20 atoms, 20 k-points): from 5 s (bands at 22 k-points) to 7 s (bands at 44 k-points) on 16 vCPUs (AMD EPYC), summing to 19 s.", "Our DFT code, r²SCAN single point with band energies, 3 runs (20 atoms): from 9 s (20 k-points, bands at 10 k-points) to 18 s (48 k-points, bands at 4 k-points) on 4 vCPUs (AMD EPYC), summing to 36 s.", "Our DFT code, HSE06 single point with band energies (20 atoms, 24 k-points, bands at 5 k-points): 73 s on 32 vCPUs (AMD EPYC).", "Our DFT code, r²SCAN DFPT Γ-point phonons, permittivity and Born charges with their ground state (20 atoms, 32 k-points, 108-point k-mesh for the density and further k-points of its own for the field's response): 1.8 min on 16 vCPUs (AMD EPYC).", "pydefect, finite-size charge corrections, 33 runs: 1 to 3 s each on 4 vCPUs, summing to 71 s.", "Its runs, timed or not, include those on the perfect crystal, and the semilocal search for the defect's structures."]}}